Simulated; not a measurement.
{"formula": "Cs2MgH4", "space_group": "I4/mmm", "property": "shifts of the vibrations at Γ with pressure", "method": {"name": "harmonic modes at Γ, from force constants by perturbation theory in r²SCAN, in cells with 2% less and more volume, with the shape and atoms relaxed", "program": "The DFT code, with our own scripts for the modes and their slopes", "known_error": "In our tests on 14 insulators without moments, half of 62 measured slopes, all under 10 cm⁻¹ per GPa, were met within 0.4, and nine in ten within 1.1."}, "notes": ["A Grüneisen parameter is −d ln ν/d ln V, and a slope is that times the frequency over the bulk modulus, both at zero pressure and 0 K.", "In our tests, two codes' Grüneisen parameters differed by up to 0.15 for lines above 170 cm⁻¹, and mostly by up to 0.4 for those from 90 to 150, and none under 90 was compared. For a line near 90 cm⁻¹ that pressure softens fast, they were −5.9 and −4.4.", "Polar modes are taken at their transverse frequencies.", "The remaining notes are on the crystal's structure and ground state.", "The measured crystal that matches it was made under high pressure, and may be only metastable at normal pressure.", "The gap in r²SCAN is typically 20 to 30% too narrow, by our tests."], "structure": {"cell": {"a": 4.291, "c": 14.844}, "sites": [["Cs", "4e", 0, 0, 0.3535], ["Mg", "2a", 0, 0, 0], ["H", "4c", 0, 0.5, 0], ["H", "4e", 0, 0, 0.1305]], "relaxed_in": "r²SCAN", "starting_structure": "a measured one, of the deuterated compound, from the Crystallography Open Database"}, "values": {"highest_mode_slope_cm-1_per_GPa": 41.4, "highest_mode_gruneisen_parameter": 0.66, "least_gruneisen_parameter_of_modes_from_50_cm-1": 0.21, "modes": [{"frequency_cm-1": 61, "symmetry": "Eg", "allowed_in": "Raman", "gruneisen_parameter": 0.9, "slope_cm-1_per_GPa": 3.4, "kinetic_energy_and_motion": "Cs 100%"}, {"frequency_cm-1": 80, "symmetry": "A1g", "allowed_in": "Raman", "gruneisen_parameter": 1.5, "slope_cm-1_per_GPa": 7.0, "kinetic_energy_and_motion": "Cs 100%"}, {"frequency_cm-1": 151, "symmetry": "Eu", "allowed_in": "infrared", "gruneisen_parameter": 1.7, "slope_cm-1_per_GPa": 15.2, "kinetic_energy_and_motion": "Mg 90%"}, {"frequency_cm-1": 183, "symmetry": "A2u", "allowed_in": "infrared", "gruneisen_parameter": 1.08, "slope_cm-1_per_GPa": 11.8, "kinetic_energy_and_motion": "Mg 82%"}, {"frequency_cm-1": 500, "symmetry": "Eu", "allowed_in": "infrared", "gruneisen_parameter": 2.1, "slope_cm-1_per_GPa": 62.2, "kinetic_energy_and_motion": "H 98%; stretches Mg–H"}, {"frequency_cm-1": 649, "symmetry": "Eu", "allowed_in": "infrared", "gruneisen_parameter": 0.48, "slope_cm-1_per_GPa": 18.4, "kinetic_energy_and_motion": "H 100%"}, {"frequency_cm-1": 654, "symmetry": "Eg", "allowed_in": "Raman", "gruneisen_parameter": 0.59, "slope_cm-1_per_GPa": 22.9, "kinetic_energy_and_motion": "H 100%"}, {"frequency_cm-1": 728, "symmetry": "B2u", "allowed_in": "neither Raman nor infrared", "gruneisen_parameter": 0.28, "slope_cm-1_per_GPa": 12.3, "kinetic_energy_and_motion": "H 100%"}, {"frequency_cm-1": 785, "symmetry": "A2u", "allowed_in": "infrared", "gruneisen_parameter": 0.21, "slope_cm-1_per_GPa": 9.6, "kinetic_energy_and_motion": "H 92%"}, {"frequency_cm-1": 914, "symmetry": "Eu", "allowed_in": "infrared", "gruneisen_parameter": 0.93, "slope_cm-1_per_GPa": 50.7, "kinetic_energy_and_motion": "H 100%; stretches Mg–H"}, {"frequency_cm-1": 1014, "symmetry": "A2u", "allowed_in": "infrared", "gruneisen_parameter": 0.74, "slope_cm-1_per_GPa": 44.4, "kinetic_energy_and_motion": "H 98%; stretches Mg–H"}, {"frequency_cm-1": 1051, "symmetry": "A1g", "allowed_in": "Raman", "gruneisen_parameter": 0.66, "slope_cm-1_per_GPa": 41.4, "kinetic_energy_and_motion": "H 100%; stretches Mg–H"}], "bulk_modulus_GPa": 17, "percent_change_of_axes_for_1_percent_of_volume": {"a": 0.28, "c": 0.44}}, "ground_state": {"method": "r²SCAN", "program": "dft", "energy_above_hull_meV_per_atom": 6, "magnetic_order": "none"}, "notes_on_the_results": {"notes": ["A separate calculation of its harmonic spectrum, by frozen waves, found no imaginary mode at its own wavevectors."]}, "run_times": {"this_property": ["r²SCAN relaxation in a fixed cell, 5 runs (7 atoms, 288 k-points): from 7 s (1 step) to 13 s (4 steps) on 4 vCPUs (AMD EPYC), summing to 46 s.", "r²SCAN DFPT Γ-point phonons with their ground state, 3 runs (7 atoms, 64 k-points): 24 to 25 s each on 4 vCPUs (Intel Xeon), summing to 73 s.", "Together these used 7.9 vCPU-minutes."]}}